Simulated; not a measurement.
{"material": "amorphous Si₅₉Sr₂₃Ca₁₈ oxide", "family": "silicate glasses and oxynitrides", "design": {"base": "Si", "second": "Sr", "second_percent": 23, "third": "Ca", "third_percent": 18, "fourth": null, "fourth_percent": 0, "nitrogen": 0}, "nominal_atomic_percent": {"Ca": 6.95, "O": 61.39, "Si": 22.78, "Sr": 8.88}, "method": "One cell of this glass, which learned potentials quenched from the melt and DFT then relaxed. One cell's values scatter about the glass's. Springs kept the hot anions from pairing. So fast a quench leaves more disorder than a real glass has, and the composition may really crystallise or unmix. VASP then calculated the cells in r²SCAN+rVV10 at one k-point, without spin. A cell counts as relaxed if no force is over 0.15 eV/Å. A learned potential proposes how the ions follow a strain or a field, and directions in which it slides are pinned. That can leave one cell's modulus a fifth too high. The moduli are Voigt's averages, an upper bound. Neighbours are counted within 1.32 times the cation's usual distance to its three nearest anions, and their means are over the cations. The mean bond length averages each kind of bond's median. The formation energy is from the elements' crystals and molecules, whose runs had their own cutoff and k-meshes, with no correction. The electrons' responses are plain r²SCAN's. The spectrum is of independent electrons on a finer mesh, with the empty bands raised by HSE06's shift. Tauc's line is fitted where α is 30,000 to 200,000 per cm, and no gap is given where it ends well below the cells' lowest transitions. The index is at 633 nm, from ε∞ in a finite field, with that spectrum's dispersion.", "check_against_measurements": {"summary": "Against measurements on dense films and bulk glasses of oxides and oxynitrides, this method's mean error, and its root-mean-square error in a change, were: density 1% low and 5% (45 cases); Young's modulus 18% low and 21% (29 cases); index 1% high and 3% (34 cases); dielectric constant κ 3% low and 37% (76 cases); Tauc gap 13% low and 23% (31 cases, and 1 with no value). Over amorphous materials of all sorts, they were 1% high and 2% for 50 bond lengths, and 1% high and 13% for 53 coordination numbers. No formation energy or thermal conductivity was compared.", "properties": {"density": {"bar": "met", "least_change_taken_as_resolved": "12%"}, "Young's modulus": {"bar": "missed, with an error in a change of 21% (23% among films), against a bar of 11% and 64% for predicting no change", "least_change_taken_as_resolved": "26%"}, "refractive index": {"bar": "missed, with an error in a change of 4.1% among films, against a bar of 3.5% and 19% for predicting no change", "least_change_taken_as_resolved": "7%"}, "dielectric constant κ": {"bar": "missed, with an error in a change of 37% (45% among films), against a bar of 15% and 90% for predicting no change", "least_change_taken_as_resolved": "57%"}, "Tauc gap": {"bar": "missed, with an error in a change of 23%, against a bar of 9% and 39% for predicting no change", "least_change_taken_as_resolved": "26%"}, "mean bond length": {"bar": "missed, with an error in a change of 2.7% among films, against a bar of 2% and 22% for predicting no change", "least_change_taken_as_resolved": "4%"}, "mean coordination number": {"bar": "missed, with an error in a change of 13% (15% among films), against a bar of 10% and 69% for predicting no change", "least_change_taken_as_resolved": "17%"}}}, "atoms_in_the_cell": {"Ca": 7, "O": 62, "Si": 23, "Sr": 9}, "density_g_per_cm3": 3.076, "youngs_modulus_gpa": 67.603, "mean_coordination": 4.897, "mean_bond_length_angstrom": 2.079, "formation_energy_ev_per_atom": -3.157, "bulk_modulus_gpa": 51.288, "shear_modulus_gpa": 26.401, "failures": [], "structure_from_the_learned_potential": {"cubic_cell_side_angstrom": 11.346, "positions_angstrom": {"Ca": [[2.434, 4.631, 1.951], [7.924, 3.283, 10.516], [10.775, 1.303, 10.231], [7.188, 8.616, 1.786], [3.485, 8.475, 0.547], [10.085, 1.681, 6.077], [9.512, 10.184, 8.352]], "O": [[1.275, 2.449, 6.015], [0.205, 0.526, 2.067], [3.753, 2.796, 5.089], [5.925, 1.499, 5.733], [0.367, 3.218, 1.876], [4.834, 1.063, 3.344], [10.971, 10.447, 0.045], [9.388, 4.676, 1.781], [1.995, 9.995, 1.464], [8.606, 8.831, 6.879], [1.682, 10.184, 5.928], [3.974, 8.244, 5.017], [11.325, 1.468, 8.067], [5.621, 7.301, 0.712], [8.742, 0.774, 9.303], [7.212, 9.932, 11.342], [4.41, 4.886, 1.257], [7.63, 6.278, 2.855], [1.997, 3.201, 8.427], [7.284, 3.611, 2.977], [8.203, 0.417, 5.177], [4.541, 4.806, 7.706], [7.02, 5.012, 0.643], [10.489, 10.781, 6.098], [10.164, 3.221, 11.117], [6.939, 10.779, 2.766], [10.454, 2.049, 3.885], [2.321, 8.531, 9.827], [11.335, 8.412, 5.287], [4.7, 9.323, 10.009], [1.557, 0.749, 11.115], [6.522, 8.115, 4.083], [6.109, 0.477, 9.908], [1.634, 5.513, 6.905], [2.587, 5.502, 9.406], [7.546, 1.33, 0.561], [0.032, 6.891, 3.027], [4.636, 9.74, 3.061], [9.91, 3.994, 6.683], [0.023, 4.913, 8.852], [9.863, 6.5, 7.468], [9.415, 8.657, 10.285], [8.454, 6.77, 5.281], [4.207, 7.306, 8.34], [1.818, 1.99, 3.54], [11.312, 7.93, 0.503], [7.189, 6.736, 7.693], [2.518, 0.775, 7.732], [5.161, 0.027, 0.923], [5.98, 10.189, 5.408], [8.686, 4.662, 8.993], [2.198, 6.965, 1.649], [7.041, 11.284, 7.538], [9.352, 9.108, 1.784], [0.339, 5.398, 0.718], [1.98, 4.525, 4.27], [3.601, 9.836, 7.738], [6.046, 5.599, 5.024], [0.172, 9.236, 7.93], [3.708, 0.168, 5.519], [6.886, 2.506, 8.552], [5.227, 5.635, 10.146]], "Si": [[6.842, 0.132, 5.938], [1.393, 1.971, 7.584], [9.905, 4.885, 8.025], [0.575, 6.845, 1.547], [7.789, 4.81, 2.122], [7.083, 6.568, 4.374], [7.225, 0.987, 8.794], [4.16, 5.745, 8.915], [5.223, 9.06, 4.498], [10.671, 4.123, 0.965], [8.464, 7.253, 6.919], [2.161, 3.017, 4.758], [6.678, 0.075, 0.077], [0.32, 1.913, 2.882], [5.402, 11.119, 2.527], [0.972, 11.051, 0.844], [4.55, 1.403, 4.899], [5.482, 5.702, 0.454], [3.64, 8.717, 8.96], [2.88, 10.861, 6.735], [1.579, 4.779, 8.31], [10.087, 9.062, 0.366], [0.188, 9.59, 6.379]], "Sr": [[3.665, 0.313, 10.071], [0.225, 7.437, 9.413], [1.863, 8.839, 3.672], [6.816, 8.053, 9.766], [3.753, 5.885, 5.693], [8.24, 1.511, 2.882], [9.146, 9.476, 4.48], [11.112, 5.853, 5.179], [6.832, 4.347, 7.093]]}}, "structure_relaxed_by_dft": {"cubic_cell_side_angstrom": 11.348, "positions_angstrom": {"Ca": [[2.427, 4.66, 1.948], [7.909, 3.296, 10.518], [10.762, 1.315, 10.226], [7.193, 8.611, 1.784], [3.498, 8.48, 0.541], [10.071, 1.686, 6.079], [9.528, 10.187, 8.352]], "O": [[1.282, 2.453, 6.019], [0.203, 0.532, 2.066], [3.759, 2.806, 5.091], [5.933, 1.502, 5.745], [0.364, 3.229, 1.886], [4.847, 1.064, 3.351], [10.964, 10.459, 0.045], [9.399, 4.711, 1.786], [1.996, 10.0, 1.447], [8.609, 8.831, 6.894], [1.689, 10.177, 5.912], [3.966, 8.247, 5.027], [11.309, 1.473, 8.065], [5.626, 7.3, 0.706], [8.739, 0.76, 9.31], [7.207, 9.93, 0.002], [4.41, 4.878, 1.249], [7.622, 6.284, 2.858], [1.995, 3.192, 8.438], [7.322, 3.61, 3.007], [8.206, 0.411, 5.18], [4.552, 4.796, 7.706], [7.024, 5.007, 0.657], [10.497, 10.788, 6.092], [10.145, 3.22, 11.135], [6.945, 10.772, 2.764], [10.459, 2.055, 3.897], [2.323, 8.528, 9.831], [11.331, 8.409, 5.286], [4.703, 9.333, 10.006], [1.545, 0.767, 11.109], [6.519, 8.12, 4.086], [6.104, 0.477, 9.912], [1.633, 5.525, 6.928], [2.602, 5.488, 9.424], [7.539, 1.336, 0.561], [0.03, 6.894, 3.017], [4.636, 9.743, 3.07], [9.916, 3.994, 6.676], [0.023, 4.906, 8.864], [9.866, 6.495, 7.472], [9.411, 8.66, 10.276], [8.451, 6.775, 5.287], [4.212, 7.3, 8.353], [1.823, 1.99, 3.542], [11.312, 7.936, 0.487], [7.189, 6.722, 7.694], [2.496, 0.753, 7.738], [5.16, 0.022, 0.926], [5.973, 10.188, 5.42], [8.689, 4.65, 8.99], [2.198, 6.977, 1.639], [7.035, 11.277, 7.545], [9.351, 9.107, 1.779], [0.338, 5.403, 0.707], [1.972, 4.535, 4.278], [3.606, 9.825, 7.725], [6.038, 5.599, 5.025], [0.183, 9.245, 7.927], [3.709, 0.18, 5.524], [6.892, 2.503, 8.55], [5.248, 5.618, 10.147]], "Si": [[6.842, 0.128, 5.943], [1.386, 1.964, 7.586], [9.914, 4.88, 8.026], [0.573, 6.855, 1.534], [7.799, 4.812, 2.133], [7.077, 6.572, 4.378], [7.222, 0.98, 8.799], [4.174, 5.735, 8.92], [5.22, 9.062, 4.506], [10.671, 4.132, 0.97], [8.467, 7.25, 6.924], [2.166, 3.022, 4.76], [6.674, 0.074, 0.079], [0.322, 1.918, 2.886], [5.405, 11.118, 2.531], [0.969, 11.062, 0.837], [4.557, 1.412, 4.907], [5.49, 5.699, 0.452], [3.643, 8.718, 8.958], [2.883, 10.857, 6.73], [1.584, 4.774, 8.329], [10.087, 9.068, 0.356], [0.197, 9.594, 6.371]], "Sr": [[3.657, 0.318, 10.076], [0.231, 7.441, 9.4], [1.861, 8.828, 3.664], [6.82, 8.078, 9.74], [3.753, 5.894, 5.708], [8.258, 1.498, 2.874], [9.148, 9.474, 4.479], [11.117, 5.854, 5.176], [6.842, 4.335, 7.078]]}}, "run_times": ["melt and quench on the learned potential PET-MAD-S 1.6 (with VASP's single points, to correct its pressure), 5 runs (101 atoms): 7,152 to 7,982 s each on 4 vCPUs (AMD EPYC).", "r²SCAN+rVV10 relaxation in VASP, 6 runs (101 atoms): 287 to 1,541 s each on 16 vCPUs (AMD EPYC, Intel Xeon).", "r²SCAN response to a field in VASP, 4 runs (101 atoms): 1,671 to 2,883 s each on 16 vCPUs (AMD EPYC).", "r²SCAN+rVV10 force constants in VASP, 4 runs (101 atoms): 748 to 1,054 s each on 16 vCPUs (AMD EPYC).", "r²SCAN+rVV10 elastic constants in VASP, 6 runs (101 atoms): 783 to 1,228 s each on 16 vCPUs (AMD EPYC, Intel Xeon).", "HSE06 levels in VASP, 4 runs (101 atoms): 195 to 276 s each on 16 vCPUs (AMD EPYC).", "r²SCAN optical spectrum in VASP, 4 runs (101 atoms): 555 to 1,266 s each on 16 vCPUs (AMD EPYC).", "melt and quench on the learned potential PET-MAD-S 1.6 (101 atoms): 3,218 s on 4 vCPUs (Intel Xeon)."]}